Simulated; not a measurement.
{"formula": "Mg3TeO6", "space_group": "R3", "property": "band gap", "method": {"name": "HSE06, without phonons or spin–orbit coupling, but for the values that name the coupling", "program": "dft", "known_error": "In our tests on crystals other than halides to which it gave 4 to 6 eV, HSE06 missed 14 measured band gaps by 0.4 eV on average, nearly always too narrow, and 28 edges of absorption by as much, either way."}, "notes": ["HSE06's band edges were sought on its k-mesh, at points where the ground state's bands lie at or near their edges, and where its own levels pointed to a narrower gap. So a place that symmetry doesn't fix is usually taken from those bands, and is only rough.", "The change that spin–orbit coupling makes to the gap is from HSE06 made self-consistent with it.", "Coordinates of k are in the reciprocal axes of the conventional cell."], "caution": "The crystal's structure or ground state is in some doubt; see the notes after the results.", "values": {"band_gap_eV": 5.04, "gap_type": "indirect", "valence_top_at": "near k = (0.33, −0.13, 0.23)", "conduction_bottom_at": "Γ", "least_direct_gap_eV": 5.15, "least_direct_gap_at": "Γ", "band_gap_with_spin_orbit_eV": 5.04, "least_direct_gap_with_spin_orbit_eV": 5.14}, "structure": {"cell": {"a": 5.146, "c": 13.839}, "sites": [["Mg", "3a", 0, 0, 0], ["Mg", "3a", 0, 0, 0.2104], ["Mg", "3a", 0, 0, 0.4938], ["Te", "3a", 0, 0, 0.6991], ["O", "9b", 0.0352, 0.6983, 0.7698], ["O", "9b", 0.0451, 0.372, 0.2761]], "relaxed_in": "r²SCAN", "starting_structure": "a calculated one from the Open Quantum Materials Database"}, "ground_state": {"method": "r²SCAN", "program": "dft", "energy_above_hull_meV_per_atom": 10, "band_gap_eV": 3.94, "band_gap_with_spin_orbit_eV": 3.94, "magnetic_order": "none"}, "notes_on_the_results": {"notes": ["The remaining notes are on the crystal's structure and ground state.", "The crystal lies 10 meV per atom above another structure of this formula, one from the Materials Project in space group R-3."]}, "run_times": {"this_property": ["HSE06 single point with band energies, 2 runs (10 atoms): 9 s (50 k-points, bands at 1 k-point) and 16 s (4×4×4 k-mesh, bands at 2 k-points) on 16 vCPUs (AMD EPYC).", "HSE06+SOC single point with band energies (10 atoms, 50 k-points, bands at 1 k-point): 46 s on 16 vCPUs (AMD EPYC).", "Together these used 19 vCPU-minutes."]}}